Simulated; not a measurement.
{"formula": "ZrMo2O8", "space_group": "Pmn2_1", "property": "lattice thermal conductivity", "of": {"temperature_K": 300}, "method": {"name": "the phonons' Boltzmann equation with three-phonon, four-phonon and isotope scattering, and wave-like tunnelling between branches, on forces from r²SCAN", "program": "The DFT code, phono3py 4.13 and FourPhonon 1.3, with our own scripts for the force constants", "known_error": "In our tests near 300 K, some in PBEsol, crystals that were too anharmonic for this method or had imaginary modes came out at 0.3 to 4 times the measured value."}, "notes": ["The crystal is taken as perfectly ordered, and any mixing of its elements on one kind of site, as in a solid solution, would usually lower the conductivity, and greatly if their masses differ widely.", "Wavevectors q are in the reciprocal axes of the conventional cell.", "The remaining notes are on the crystal's structure and ground state.", "A real form can lie above another if it is made at high pressure or temperature. DFT can also misrank two forms, as r²SCAN puts rutile above anatase, and hcp Co above bcc.", "In a wide-gap oxide of Ti, V, Nb, Ta, Mo or W, the gap in r²SCAN is typically 0 to 15% below the measured edge of absorption, by our tests."], "caution": "Some of these results are doubtful; see the notes after them.", "values": {"conductivity_W_per_m_K": null}, "structure": {"cell": {"a": 5.908, "b": 7.342, "c": 9.194}, "sites": [["Zr", "2a", 0, 0.2389, 0], ["Mo", "2a", 0, 0.078, 0.4012], ["Mo", "2a", 0, 0.5459, 0.676], ["O", "2a", 0, 0.1268, 0.2119], ["O", "2a", 0, 0.2756, 0.4991], ["O", "2a", 0, 0.3494, 0.7951], ["O", "2a", 0, 0.7238, 0.7929], ["O", "4b", 0.2433, 0.9453, 0.447], ["O", "4b", 0.2455, 0.4196, 0.0725]], "relaxed_in": "r²SCAN", "starting_structure": "a calculated one from the Materials Project"}, "ground_state": {"method": "r²SCAN", "program": "dft", "energy_above_hull_meV_per_atom": 8, "magnetic_order": "none"}, "notes_on_the_results": {"notes": ["The conductivity isn't settled, since the calculation gives its phonons a mean width of 11.9% of their frequencies, which is too wide for the method, whose limit is 8%. That width may be the method's error, since the crystal has stiff bonds, with phonons up to 1017 cm⁻¹, and where such bonds swing, as in a molecular ion, this method can overstate four-phonon scattering. Without four-phonon scattering, whose calculated rates are unsure once they are so high, the mean width would be 5.5%. The fitted force constants give no imaginary phonon.", "The solution itself came to 0.83 W/(m K), as a mean over directions. That and the figures below may be far off, and count as no values. In our tests, crystals that were too anharmonic mostly came out at 0.4 to 0.9 times their measured conductivities, but CuI at 4 times. The force constants were fitted to the forces in 70 randomly displaced supercells, with Born charges found by perturbation theory with r²SCAN.", "By direction, the solution came to 1.00 W/(m K) along a, 0.65 along b and 0.86 along c.", "The heat capacity is 1.70 MJ/(m³ K). In displacements as large as classical thermal motion's, the cubic forces are 14% of the harmonic ones. The strongest bonds set that figure, which says little of a loosely held atom. Over all the modes, most of which carry little heat, the phonons' widths are on average 11.9% of their frequencies, and would be 5.5% without four-phonon scattering. Four-phonon collisions make 43% of the scattering of those that carry the heat.", "Half of the heat is carried by phonons below 80 cm⁻¹, and nine tenths below 330, in a spectrum that reaches 1017 and whose widest gap runs from 415 to 719. Half is carried by free paths of over 0.62 nm, in modes that hold 6.8% of the heat capacity. Half is carried by phonons that are faster than 1.7 km/s, and half by those that live longer than 0.40 ps. These medians follow whichever modes still carry the heat, so more scattering can raise them.", "By frequency, in steps of 50 cm⁻¹ from zero, the shares of the heat are 38, 16, 10, 10, 8, 5, 5, 2 and 1%, with 5% above 450. By branch, counted from the lowest at each wavevector, the first 6 carry 11, 15, 8, 7, 2 and 2%, and the other 60 together 55%.", "These are the 8 modes with the largest shares of the heat on this mesh of 315 wavevectors, each with its number of equivalent wavevectors, its frequency, speed and lifetime, and their joint share: branch 2 at q = (0, 1/7, 1/5), ×4, 24 cm⁻¹, 2.6 km/s, 4.7 ps, 2.6%; branch 1 at q = (1/9, 1/7, 1/5), ×8, 26 cm⁻¹, 2.5 km/s, 2.5 ps, 2.3%; branch 1 at q = (1/9, 0, 0), ×2, 13 cm⁻¹, 2.2 km/s, 9.1 ps, 2.0%; branch 2 at q = (1/9, 0, 1/5), ×4, 28 cm⁻¹, 2.5 km/s, 3.3 ps, 1.7%; branch 2 at q = (1/9, 2/7, 1/5), ×8, 34 cm⁻¹, 2.5 km/s, 1.8 ps, 1.4%; branch 2 at q = (1/9, 1/7, 1/5), ×8, 31 cm⁻¹, 1.8 km/s, 2.8 ps, 1.4%; branch 2 at q = (1/9, 0, 0), ×2, 17 cm⁻¹, 3.0 km/s, 3.5 ps, 1.4%; branch 2 at q = (0, 0, 1/5), ×2, 23 cm⁻¹, 3.0 km/s, 2.9 ps, 1.4%. The modes nearest Γ also stand for the longer waves that the mesh misses, so their shares, and those of the lowest frequencies, depend on the mesh. The four-phonon rates are sampled at random, so the lifetime and share of a mode that is scattered mostly that way can be far off.", "It would be 33% higher without four-phonon scattering, the same with one isotope of each element, and the same by relaxation times, which treat every collision as resisting the flow. Tunnelling between modes gives 70% of it, or 0.58 W/(m K), which is left out of the shares of the heat above. Tunnelling isn't calculated again for any figure in grains, with one isotope or without four-phonon scattering. Our own correction for the longest sound waves, which phono3py's mesh samples poorly, gives 2% of the conductivity. In grains of 100 nm, whose walls scatter every phonon, it is 0.83 W/(m K), or 100% as much.", "At 300 K its phonons are strongly damped. Heat then also shifts their frequencies, which is left out, and can change the value by a third or more. The widths and the four-phonon share may be too high, and the conductivity too low, since the crystal has stiff bonds, with phonons up to 1017 cm⁻¹, and where such bonds swing, as in a molecular ion, this method can overstate four-phonon scattering.", "A separate calculation of its harmonic spectrum, by frozen waves, found no imaginary mode at its own wavevectors.", "The remaining notes are on the crystal's structure and ground state.", "The crystal lies 8 meV per atom above another structure of this formula, a measured one (COD 1540280) in space group C2/c."]}, "run_times": {"this_property": ["Drawing of randomly displaced supercells: 2 s on 4 vCPUs (AMD EPYC).", "r²SCAN single point, 66 runs: from 9 s (110 atoms, 2 k-points) to 32 s (110 atoms, 6 k-points) on 16 vCPUs (AMD EPYC), summing to 17 min.", "r²SCAN single point, 8 runs: from 17 s (66 atoms, 3 k-points) to 25 s (110 atoms, 1 k-point) on 4 vCPUs (AMD EPYC), summing to 2.9 min.", "r²SCAN DFPT permittivity and Born charges with their ground state (22 atoms, 24 k-points, further k-points of its own for the field's response): 10 s on 16 vCPUs (AMD EPYC).", "phono3py and FourPhonon, phonon Boltzmann transport with three-phonon scattering and randomly sampled four-phonon processes, after a fit of force constants to given forces (22 atoms, 315 three-phonon q-points): 4.0 min on 16 vCPUs (AMD EPYC).", "Together these used 5.8 vCPU-hours."]}}